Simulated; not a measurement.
{"title": "C₃H₈(g) → CH(CH₃)₂* + H*, at the two atoms of one dimer (bare Si and bare Si) on otherwise H-covered 3C-SiC(001)-2×1", "sort": "dissociative adsorption", "process": "epitaxy on 3C-SiC from the vapour, or its doping, pretreatment or contamination", "equation": "C₃H₈(g) → CH(CH₃)₂* + H*", "surface": "H-covered 3C-SiC(001)-2×1: rows of dimers, eight to a cell, on the face that ends in Si. Each dangling bond bears H, except at the reacting site. The site is the two atoms of one dimer (Si and Si), which are bare. What it costs to uncover a site isn't counted. In the equation, * marks a group on the surface.", "molecules": ["propane"], "series": [{"series": "dissociative adsorption, as the reaction changes (crystal: 3C-SiC; face: (001)-2×1; cover of the other sites: H; at the two atoms of one dimer (bare Si and bare Si))", "what_changes": "the reaction", "here": "C₃H₈(g) → CH(CH₃)₂* + H*"}], "method": {"slab": "The slab has 7 atomic layers, and was built at the bulk's r²SCAN+rVV10 lattice constants. Its lowest two layers are held, as is the underside's ending of H on dimers. The top's reconstruction and cover were chosen, and weren't tested against others. For this record DFT relaxed all but the 48 held atoms of the slab's 142 (Si₆₄C₄₈H₃₀), in a periodic cell of 12.31 by 12.31 Å at 90° (1.52 nm²) that is 25 Å high.", "dft": "Plane-wave PAW DFT in our DFT code, with a cutoff of 510 eV (around which the plane waves fade out), a 2×2 mesh of k-points shifted from Γ by 0.5 and 0.5 of a step, Gaussian smearing of 0.02 eV and a dipole correction. Each gas is one molecule in a box, at the same cutoff. Structures were converged on r²SCAN+rVV10's own forces, to 0.03 eV/Å unless a doubt says otherwise, by our optimiser, in which a learned potential only chooses the next point. Each energy is then a single point with a search for lower electronic states, magnetic ones included. The values in HSE06-D3(BJ), rev-vdW-DF2 and RPBE are such single points on r²SCAN+rVV10's structures, and not those methods' own minima or saddles. RPBE has no dispersion term, so can put a state that dispersion binds, as it does a large adsorbed molecule, far too high.", "search": "Paths were searched with the potential PET-MAD (PET-MAD-S 1.6, learned from r²SCAN without spin), with D3(BJ) added. From 2 choices of reacting atoms it relaxed 305 poses with the bonds half made, tried to climb from 27 of them to saddles, and drove the bonds from 30 other starts, and found 25 paths, repeats included. 2 of the lowest paths were then tried in DFT. A path, or another reaction altogether, may exist.", "zero_point_terms": "They are harmonic, from the vibrations of 19 atoms at and around the reacting bonds, with all the others held. Each is for r²SCAN+rVV10's own states, and needn't suit a method whose value is between others.", "warnings": "The optimiser's points go through the program's interface for dynamics, which can warn of a trajectory's energy whenever the search jumps to an unrelated structure. A real change of electronic state at a given structure shows against its single point, and is then listed as a doubt."}, "known_errors": ["This sort of step missed our check against measurements. Against 3 measured activation energies of hydrides' and HCl's sticking on Si(001) and Ge(001), with zero-point terms added and the lowest of our mechanisms for each, r²SCAN+rVV10 was off by 0.33 eV on average (98% of their mean size), and too low in each. On the same structures the error was 0.26 eV (77%) in HSE06-D3(BJ), 0.21 eV (62%) in rev-vdW-DF2, 0.19 eV (57%) in RPBE. An apparent activation energy of sticking is only a rough measure of the saddle's energy from the gas.", "In 94 random steps of this kind, a second search with two to four times the tries found a path more than 0.1 eV lower, or one with no barrier, in 6, where barriers averaged 1.0 eV. Six slower ones hadn't ended, and neither search can find a mechanism that wasn't among its routes.", "On our structures, mostly of non-metals, VASP's single points repeated 133 of r²SCAN+rVV10's barriers to 0.008 eV on average (1% of their mean size), and 159 reaction energies to 0.012 eV (1%). A finer k-mesh moved such values by under 0.01 eV on average (under 1%), and by 0.17 eV at most.", "Energies are electronic ones, extrapolated to no smearing, with no zero-point, thermal or entropy terms and no spin–orbit coupling. They hold for this slab and coverage, and the slab's size wasn't varied for this case."], "reacting_bonds": {"where_the_product's_search_began": "CH(CH₃)₂ goes to a surface Si atom and H to the other", "bonds_to_form": ["C143–Si12", "H152–Si11"], "bonds_to_break": ["C143–H152"]}, "outcome": "No path for this step was found, so the barrier is unknown. One search ended thus: “It reacted in another way first.” The product is the lowest that a separate search with the potential found, relaxed by DFT.", "values": [{"quantity": "barrier", "definition": "No path was found.", "eV": null}, {"quantity": "adsorption energy", "definition": "The energy of the adsorbed complex less that of the reactants apart. It's negative where the gas binds, before it reacts. Only places near the reacting sites were searched.", "eV": {"r²SCAN+rVV10": -0.37, "HSE06-D3(BJ)": -0.45, "rev-vdW-DF2": -0.35, "RPBE": 0.24}, "agreement": "The slab's 3 methods with dispersion agree on the sign, and span 0.10 eV, or 27% of r²SCAN+rVV10's value. RPBE, without dispersion, has the opposite sign to r²SCAN+rVV10.", "zero_point_term_to_add_eV": {"r²SCAN+rVV10": 0.0}}, {"quantity": "reaction energy", "definition": "The energy of the surface after the step less that of the reactants apart. It's negative where the step releases energy.", "eV": {"r²SCAN+rVV10": -2.69, "HSE06-D3(BJ)": -2.86, "rev-vdW-DF2": -2.38, "RPBE": -1.46}, "agreement": "The slab's 3 methods with dispersion agree on the sign, and span 0.48 eV, or 18% of r²SCAN+rVV10's value. RPBE, without dispersion, has the same sign as r²SCAN+rVV10.", "zero_point_term_to_add_eV": {"r²SCAN+rVV10": 0.02}}], "notes": ["HSE06-D3(BJ)'s values are less sure, since the program warned of the surface before the step and the adsorbed complex (dispersion reference change)."], "states": {"about": "All of these are r²SCAN+rVV10's, unless a key names another method. An atom's number is its place in the cell, and a bonded neighbour is any atom within about 1.3 times the sum of the covalent radii, which at a saddle can be a mere contact. Energies count from the surface before the step, with any arriving gas far away. Bader's charges are left out where their basins were doubtful, and on a slab with covalent bonds between like atoms, where their signs can mislead. Löwdin's are on another scale, and are too positive by the electrons that their orbitals miss, as their mean shows. A slab's gap and edges are those of the whole thin slab at its k-points, surface states and underside included, so they aren't the material's own. Those points omit Γ, so they can overstate even the slab's gap, and serve only to compare states. Where a molecule has no bound empty level, its LUMO is a state of its box. The dipole is the whole cell's, and is positive where its positive end is on top.", "in_order": [{"state": "the surface before the step", "is": "a minimum", "bonded_neighbours_Å": {"Si11": "C23 1.99, C27 1.99, Si12 2.37", "Si12": "C24 1.83, C28 1.83, Si11 2.37"}, "loewdin_charges_e": {"Si11": 0.19, "Si12": 0.81, "mean of all atoms": 0.04}, "gap_eV": {"r²SCAN+rVV10": 1.06, "HSE06-D3(BJ)": 1.6}, "band_edges_from_the_vacuum_eV": {"r²SCAN+rVV10": {"highest_filled": -4.86, "lowest_empty": -3.8}, "HSE06-D3(BJ)": {"highest_filled": -5.11, "lowest_empty": -3.51}}, "dipole_e_Å": 0.04}, {"state": "the arriving gas", "is": "a molecule of C₃H₈", "lengths_Å": {"C143–H152": 1.09}, "bonded_neighbours_Å": {"C143": "H152 1.09, H153 1.09, C148 1.52, C144 1.52", "H152": "C143 1.09"}, "loewdin_charges_e": {"C143": -0.24, "H152": 0.18, "mean of all atoms": 0.03}, "homo_lumo_gap_eV": {"r²SCAN+rVV10": 7.92, "HSE06-D3(BJ)": 8.3}}, {"state": "the adsorbed complex", "is": "a minimum off the path, the lowest that was found with the gas whole, which may lie at another site", "energy_eV": -0.37, "lengths_Å": {"C143–H152": 1.13, "H152–Si11": 2.1, "C143–Si11": 3.2}, "bonded_neighbours_Å": {"Si11": "C23 1.84, C27 1.84, Si12 2.37", "C143": "H153 1.09, H152 1.13, C144 1.51, C148 1.52", "H152": "C143 1.13"}, "loewdin_charges_e": {"Si11": 0.79, "C143": -0.17, "H152": 0.1, "mean of all atoms": 0.04}, "gap_eV": {"r²SCAN+rVV10": 1.15, "HSE06-D3(BJ)": 1.69}, "dipole_e_Å": 0.29}, {"state": "the surface after the step", "is": "a minimum", "energy_eV": -2.69, "lengths_Å": {"C143–Si12": 1.92, "H152–Si11": 1.49, "C143–H152": 3.8}, "bonded_neighbours_Å": {"Si11": "H152 1.49, C23 1.88, C27 1.89, Si12 2.38", "Si12": "C28 1.91, C24 1.91, C143 1.92, Si11 2.38", "C143": "H153 1.10, C148 1.53, C144 1.54, Si12 1.92", "H152": "Si11 1.49"}, "loewdin_charges_e": {"Si11": 0.63, "Si12": 0.78, "C143": -0.33, "H152": -0.09, "mean of all atoms": 0.04}, "gap_eV": {"r²SCAN+rVV10": 2.49, "HSE06-D3(BJ)": 3.04}, "band_edges_from_the_vacuum_eV": {"r²SCAN+rVV10": {"highest_filled": -5.34, "lowest_empty": -2.84}, "HSE06-D3(BJ)": {"highest_filled": -5.67, "lowest_empty": -2.63}}, "dipole_e_Å": 0.27}]}, "structures": {"about": "Positions in Å of the reacting groups and the atoms that hold them, with the vacuum along +z. The slab is periodic in its plane, so two bonded atoms may be printed a cell apart. The minima and saddles are r²SCAN+rVV10's.", "the surface before the step": "Si11 6.32 6.16 14.00; Si12 8.64 6.16 13.52; C23 6.17 4.60 12.76; C24 9.23 4.60 12.76; C27 6.17 7.71 12.76; C28 9.23 7.71 12.76", "the surface after the step": "Si11 6.48 6.15 13.78; Si12 8.86 6.17 13.88; C23 6.17 4.60 12.75; C24 9.23 4.62 12.82; C27 6.17 7.71 12.76; C28 9.21 7.70 12.79; C143 9.46 6.41 15.69; C144 8.36 7.09 16.52; H145 7.90 7.96 16.04; H146 7.56 6.38 16.74; H147 8.77 7.43 17.47; C148 9.95 5.19 16.47; H149 9.12 4.50 16.66; H150 10.73 4.64 15.96; H151 10.34 5.51 17.44; H152 5.72 6.15 15.05; H153 10.29 7.12 15.61"}, "run_times": ["relaxations with the learned potential PET-MAD and D3(BJ) (142 atoms): 204 s on 8 vCPUs (AMD EPYC).", "search for the step's paths with the learned potential PET-MAD and D3(BJ), 2 runs (153 atoms): 3,043 to 6,901 s each on 16 vCPUs (AMD EPYC, Intel Xeon).", "r²SCAN+rVV10 relaxation in our DFT code, with the learned potential PET-MAD choosing the steps, 8 runs (142 to 153 atoms): 117 to 299 s each on 16 vCPUs (AMD EPYC, Intel Xeon).", "r²SCAN+rVV10 single point in our DFT code, with a search for lower electronic states, 8 runs (142 to 153 atoms): 207 to 441 s each on 16 vCPUs (AMD EPYC, AMD EPYC 9755, Intel Xeon).", "r²SCAN+rVV10 relaxation of a molecule in our DFT code, with the learned potential PET-MAD choosing the steps (11 atoms): 15 s on 8 vCPUs (AMD EPYC).", "r²SCAN+rVV10 single point of a molecule in our DFT code, with a search for lower electronic states (11 atoms): 20 s on 8 vCPUs (AMD EPYC).", "r²SCAN+rVV10 search for saddles and their ends in our DFT code, with the learned potential PET-MAD choosing the steps, 2 runs (153 atoms): 2,141 to 2,781 s each on 16 vCPUs (AMD EPYC).", "search for the lowest product with the learned potential PET-MAD and D3(BJ) (153 atoms): 318 s on 16 vCPUs (AMD EPYC).", "rev-vdW-DF2 single point of a molecule in our DFT code, with a search for lower electronic states (11 atoms): 13 s on 8 vCPUs (AMD EPYC).", "RPBE single point of a molecule in our DFT code, with a search for lower electronic states (11 atoms): 7 s on 8 vCPUs (AMD EPYC).", "HSE06-D3(BJ) single point of a molecule in our DFT code, with a search for lower electronic states (11 atoms): 15 s on 8 vCPUs (AMD EPYC).", "rev-vdW-DF2 single point in our DFT code, with a search for lower electronic states, 4 runs (142 to 153 atoms): 77 to 143 s each on 16 vCPUs (AMD EPYC, AMD EPYC 9755).", "RPBE single point in our DFT code, with a search for lower electronic states, 4 runs (142 to 153 atoms): 94 to 127 s each on 16 vCPUs (AMD EPYC, AMD EPYC 9755).", "HSE06-D3(BJ) single point in our DFT code, with a search for lower electronic states, 4 runs (142 to 153 atoms): 21 to 27 s each on one H100.", "r²SCAN+rVV10 force constants by finite differences in our DFT code, 4 runs (142 to 153 atoms): 670 to 2,633 s each on 16 vCPUs (AMD EPYC, AMD EPYC 9755).", "r²SCAN+rVV10 force constants by finite differences in our DFT code (11 atoms): 126 s on 8 vCPUs (AMD EPYC).", "ωB97M-V single point in our DFT code, with a search for lower electronic states (153 atoms): 73 s on one H100."]}